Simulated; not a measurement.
{"formula": "TiNb3S6", "space_group": "P6_322", "property": "effective masses", "method": {"name": "HSE06 without spin–orbit coupling or phonons, as the bare bands' conductivity masses, averaged over each edge's carriers at 300 K", "program": "dft"}, "notes": ["HSE06 can hold up moments and open a false gap in a compound that is really a metal, as many with one d electron or a mixed valence are.", "The remaining notes are on the crystal's structure and ground state.", "r²SCAN can give a metal moments that are too large, or that the real one lacks, and can choose the wrong order."], "caution": "Some of these results are doubtful; see the notes after them.", "structure": {"cell": {"a": 5.794, "c": 12.528}, "sites": [["Ti", "2c", "1/3", "2/3", 0.25], ["Nb", "2a", 0, 0, 0], ["Nb", "4f", "1/3", "2/3", 0.5021], ["S", "12i", 0.0024, 0.334, 0.1255]], "relaxed_in": "r²SCAN", "starting_structure": "a calculated one from the Materials Project"}, "values": {"electron_mass_mₑ": 0.89, "electron_mass_in_the_lightest_direction_mₑ": 0.64, "electron_mass_in_the_heaviest_direction_mₑ": 1.1, "electron_density_of_states_mass_mₑ": 0.57, "effective_density_of_conduction_states_at_300_K_per_cm3": 1.1e+19, "hole_mass_mₑ": 0.23, "hole_mass_in_the_lightest_direction_mₑ": 0.21, "hole_mass_in_the_heaviest_direction_mₑ": 0.24, "hole_density_of_states_mass_mₑ": 0.15, "effective_density_of_valence_states_at_300_K_per_cm3": 1.5e+18}, "ground_state": {"method": "r²SCAN", "program": "dft", "energy_above_hull_meV_per_atom": 0, "magnetic_order": "ferromagnetic", "kind_of_order_is_decided_in_this_method": false}, "notes_on_the_results": {"notes": ["Electrons at 300 K, from the DFT code's levels in HSE06, without spin–orbit coupling, which isn't set up here for magnets. The sums are on a k-mesh of 2,048 points, which is filled where there are carriers. HSE06's levels were found at 209 distinct points, and give a gap of 0.25 eV. Of the electrons, 95% lie in one valley at M and 5% in two valleys at M, 0.13 eV further from the gap.", "Over all their valleys, the conductivity mass is 1.12 mₑ in the ab plane and 0.64 along c, with a harmonic mean of 0.89. The density-of-states mass is 0.57 mₑ, and so the complexity factor is 0.5, which is that mass over the conductivity mass's harmonic mean in all three directions, both unrounded, to the power 3/2. Among the calculated states within 0.1 eV of the edge and the valleys within 0.2 eV, the next band of its spin lies at least 0.19 eV higher at the same wavevector.", "HSE06 can misplace one valley against another by 0.1 eV. The assured values, the least that are left with any one moved that far, though none beyond 0.2 eV is moved towards the edge, are 0.55 mₑ for the density-of-states mass and 0.5 for the complexity factor. With such a move either way, of the farther valleys too, or with none, the conductivity mass is estimated at 0.63 to 0.78 mₑ in whichever direction is then lightest, and 1.09 to 1.68 in the heaviest.", "The electrons' edge is of the majority spin. The density-of-states mass is that of one band with both spins which would hold as many carriers. The masses are averaged over any magnetic domains, with the moments held in their order, which a real crystal may have lost at 300 K.", "The least direct gap is only 0.60 eV. Light masses often go nearly as that gap, and then share HSE06's error in it. Their mean at 300 K can be well above the mass at the edge itself.", "Holes at 300 K, from the DFT code's levels in HSE06, without spin–orbit coupling, which isn't set up here for magnets. The sums are on a k-mesh of 17,280 points, which is filled where there are carriers. HSE06's levels were found at 64 distinct points, and give a gap of 0.25 eV. The holes lie in one valley at Γ.", "Over all their valleys, the conductivity mass is 0.24 mₑ in the ab plane and 0.21 along c, with a harmonic mean of 0.23. The density-of-states mass is 0.15 mₑ, and so the complexity factor is 0.5, which is that mass over the conductivity mass's harmonic mean in all three directions, both unrounded, to the power 3/2. Among the calculated states within 0.1 eV of the edge, the next band of its spin lies at least 0.43 eV lower at the same wavevector.", "The holes' edge is of the majority spin. The density-of-states mass is that of one band with both spins which would hold as many carriers. The masses are averaged over any magnetic domains, with the moments held in their order, which a real crystal may have lost at 300 K.", "The remaining notes are on the crystal's structure and ground state.", "The magnetic order is undecided, since the lowest states are too close to rank with confidence.", "The ground state's bands, in r²SCAN, touch or overlap only slightly, and that functional can close a real gap."], "on_the_method": {"known_error": "We have no test on magnets or on so narrow a gap, and in our tests on 15 crystals without moments and with gaps over 1 eV, HSE06's electron masses were typically 10% from the measured ones, while holes' are less sure."}}, "run_times": {"this_property": ["HSE06 single point with band energies, 45 runs (20 atoms, 75 k-points, spin-polarised): from 2.2 min (bands at 8 k-points) to 4.3 min (bands at 7 k-points) on 16 vCPUs (AMD EPYC), summing to 2.4 h.", "PBEsol+U single point, 4 runs (20 atoms, 12 k-points, spin-polarised): 14 to 31 s each on 4 vCPUs (AMD EPYC), summing to 94 s.", "PBEsol+U search for the lowest filling of the orbitals (20 atoms, 12 k-points, spin-polarised, light settings): 67 s on 4 vCPUs (AMD EPYC).", "HSE06 single point with band energies (20 atoms, 75 k-points, bands at 2 k-points, spin-polarised): 5.0 min on 32 vCPUs (AMD EPYC).", "Together these used 41 vCPU-hours."]}}